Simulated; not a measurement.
{"formula": "CoFePaO6", "space_group": "P4_2nm", "property": "effective masses", "method": {"name": "r²SCAN+U without spin–orbit coupling or phonons, as the bare bands' conductivity masses, averaged over each edge's carriers at 300 K", "program": "The DFT code and BoltzTraP2 26.3.1", "known_error": "We have no test on magnets or on f bands, whose masses depend strongly on the functional and the U."}, "notes": ["A carrier's mass is the harmonic mean over directions.", "The distance to the next band is the least at one k-point, among the states within 0.1 eV of the edge.", "A density-of-states mass is that of one band with both spins which would hold as many carriers.", "The moments are held in their order, which a real crystal may have lost at 300 K. Another order, even of nearly the same energy, can halve or double a heavy mass.", "These masses can depend strongly on the U, and with the same U two codes differed by a quarter in one of our tests. Real carriers in such a crystal may hop as small polarons, which are left out.", "In reality an actinide's 5f bands are much changed by spin–orbit coupling and by correlation, which are left out, so the figures for any edge that is made of them are only a rough guide.", "The remaining notes are on the crystal's structure and ground state.", "Few compounds of Pa have been made, so a missing competing phase is likelier than usual.", "In our tests on oxides, the gap in r²SCAN with a U missed measured ones by 0.5 eV on average, and was about as often too wide as too narrow.", "r²SCAN+U can choose the wrong magnetic order, or give one to a crystal that really has none."], "caution": "Some of these results are doubtful; see the notes after them.", "structure": {"cell": {"a": 4.7, "c": 9.365}, "sites": [["Co", "2a", 0, 0, 0], ["Fe", "2a", 0, 0, 0.3336], ["Pa", "2a", 0, 0, 0.6678], ["O", "4c", 0.1763, 0.1763, 0.1593], ["O", "4c", 0.1977, 0.1977, 0.8501], ["O", "4c", 0.2125, 0.2125, 0.492]], "relaxed_in": "r²SCAN+U (U = 2.3 eV on Co and 2.5 eV on Fe)", "starting_structure": "a calculated one from the Alexandria database"}, "values": {"electron_mass_mₑ": 2.3, "electron_masses_by_direction_mₑ": {"in the ab plane": 1.7, "along c": 8.1}, "electron_density_of_states_mass_mₑ": 2.1, "effective_density_of_conduction_states_at_300_K_per_cm3": 7.5e+19, "conduction_bottom_at": "A", "distance_to_the_next_conduction_band_of_its_spin_eV": 0.0, "distance_to_the_conduction_bottom_of_the_other_spin_eV": 0.67, "hole_mass_mₑ": 1.4, "hole_masses_by_direction_mₑ": {"in the ab plane": 1.1, "along c": 3.1}, "hole_density_of_states_mass_mₑ": 2.5, "effective_density_of_valence_states_at_300_K_per_cm3": 9.8e+19, "valence_top_at": "Z", "distance_to_the_next_valence_band_of_its_spin_eV": 0.0, "distance_to_the_valence_top_of_the_other_spin_eV": 0.16}, "ground_state": {"method": "r²SCAN+U", "program": "dft", "energy_above_hull_meV_per_atom": 171, "magnetic_order": "ferromagnetic"}, "notes_on_the_results": {"notes": ["Two bands of one spin meet at the valence top, to within 5 meV.", "HSE06 puts the conduction bottom at Γ, so the electrons' masses may differ from these.", "The gap of these bands, 0.65 eV, is well under HSE06's, 1.68, but HSE06 can overstate the gaps of such compounds, so either may be the nearer."]}, "run_times": {"this_property": ["r²SCAN+U single point with band energies, 7 runs (18 atoms, 256 k-points, spin-polarised): from 70 s (bands at 40 k-points) to 4.5 min (bands at 320 k-points) on 16 vCPUs (Intel Xeon), summing to 17 min.", "BoltzTraP2, band interpolation and Boltzmann transport (18 atoms, 8 bands, 566 irreducible k-points): 18 s on 4 vCPUs (AMD EPYC).", "Together these used 4.7 vCPU-hours."]}}